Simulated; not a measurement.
{"formula": "FeV(P2O7)2", "space_group": "P1", "property": "magnetic ground state among collinear orders", "method": {"name": "r²SCAN+U (U = 2.5 eV on Fe and 1 eV on V)", "program": "dft", "known_error": "On oxides and halides with a U in our tests, it told rightly whether a magnet has a net moment or is an antiferromagnet in 158 of 184, missed measured ordered moments by 0.3 μB on average, and gave an order to 10 of 11 that really have none. Its competing phases and elements may have used one too. Put on one zero, their energies agreed within 0.13 meV per atom in nine of ten, but about one magnetic run in fifty ended in another state."}, "notes": ["The moments are spins alone, and a site's is that within a sphere whose radius is about 0.4 of its atom's shortest bond.", "A label such as O1 counts that element's sites, in the structure's order.", "In our tests on oxides, the gap in r²SCAN with a U missed measured ones by 0.5 eV on average, and was about as often too wide as too narrow."], "caution": "Some of these results are doubtful; see the notes after them.", "values": {"magnetic_order": "antiferromagnetic", "kind_of_order_is_decided_in_this_method": true, "net_moment_μB_per_formula_unit": 0.0, "site_moments_μB": {"Fe": [4.09, -4.09], "O1": [0.06, -0.06], "O3": [0.05, -0.05], "O5": [0.06, -0.06], "O10": [0.06, -0.06], "O12": [0.06, -0.06], "O14": [0.06, -0.06]}, "list_of_orders": [{"order": "the ground state's order (spins opposed in all of the Fe–Fe pairs at 4.81 Å, none at 6.96 Å and none at 7.95 Å)", "energy_meV_per_magnetic_atom": -1.2}, {"order": "spins opposed in all of the Fe–Fe pairs at 4.81 Å, all at 6.96 Å and all at 7.95 Å", "energy_meV_per_magnetic_atom": -1.2}, {"order": "spins opposed in all of the Fe–Fe pairs at 4.81 Å, none at 6.96 Å and all at 7.95 Å", "energy_meV_per_magnetic_atom": -1.1}, {"order": "spins opposed in all of the Fe–Fe pairs at 4.81 Å, all at 6.96 Å and none at 7.95 Å", "energy_meV_per_magnetic_atom": -1.0}, {"order": "parallel spins", "energy_meV_per_magnetic_atom": 0}]}, "structure": {"cell": {"a": 4.811, "b": 6.958, "c": 7.948, "alpha": 89.51, "beta": 89.06, "gamma": 74.05}, "sites": [["Fe", "1a", -0.0037, 0.0012, 0.0007], ["V", "1a", 0.4274, 0.5402, 0.4986], ["P", "1a", 0.4546, 0.1588, 0.76], ["P", "1a", 0.6017, 0.7633, 0.1792], ["P", "1a", 0.8202, 0.7726, 0.6864], ["P", "1a", 0.9845, 0.3775, 0.2637], ["O", "1a", 0.0748, 0.1876, 0.168], ["O", "1a", 0.0661, 0.7096, 0.5561], ["O", "1a", 0.1824, 0.1034, 0.8024], ["O", "1a", 0.2477, 0.4401, 0.3229], ["O", "1a", 0.3655, 0.8015, 0.0536], ["O", "1a", 0.386, 0.3458, 0.6434], ["O", "1a", 0.4827, 0.7369, 0.3594], ["O", "1a", 0.6153, 0.6388, 0.6695], ["O", "1a", 0.6453, 0.9923, 0.6321], ["O", "1a", 0.6335, 0.183, 0.9068], ["O", "1a", 0.782, 0.3752, 0.4165], ["O", "1a", 0.781, 0.9078, 0.1866], ["O", "1a", 0.8077, 0.5438, 0.1395], ["O", "1a", 0.9242, 0.7759, 0.8615]], "relaxed_in": "r²SCAN+U (U = 2.5 eV on Fe and 1 eV on V)", "starting_structure": "a calculated one from the Materials Project"}, "ground_state": {"method": "r²SCAN+U", "program": "dft", "energy_above_hull_meV_per_atom": 27}, "notes_on_the_results": {"notes": ["By their coarse meshes of k-points, the list's energies can be several meV off.", "Spins are opposed in all of the Fe–Fe pairs at 4.81 Å. The spins form alternating (100) layers, 4.6 Å apart.", "This is the lowest state found from nine collinear starts. The list's distances and energies, per Fe, are from rougher runs with fewer k-points, on the structure relaxed from parallel spins. With the full k-points, and relaxed only where that promised a gain, this state lies 1.2 meV per Fe below parallel spins. Relaxing this order promised next to no gain, so its structure is the one to which the parallel start relaxed. The list leaves out further states, from −0.2 up."]}}